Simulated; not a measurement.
{"formula": "Cs2AgCmI6", "space_group": "Fm-3m", "property": "relaxed structure and formation energy", "method": {"name": "r²SCAN+rVV10", "program": "dft", "known_error": "On compounds of Pa to Cm in our tests, with or without rVV10, it missed over 50 measured formation enthalpies by 0.07 to 0.08 eV per atom and 147 volumes by 2.2% on average."}, "notes": ["DFT took every step of the relaxation. No distortion of lower symmetry was looked for, except any that an order of spins or orbitals brings, so the crystal may be unstable against one.", "The values with spin–orbit coupling rest on a further run, with no atom moved and the spins started along c. All the others leave it out. With Pa to Cm we haven't tested the coupling's effect on the formation energy against measurement, and it can differ much between functionals and between programs.", "The hull is built from a list of measured and predicted phases of these elements, in the same method. Most of those were relaxed by a learned potential and then loosely by DFT, which in a few left the potential's cell as it was.", "In our tests the cohesive energies of 22 transition metals missed by 0.4 eV per atom on average, and a compound carries its elements' errors in proportion.", "In our tests the cohesive energies of Th to Cm missed by up to 1 eV per atom.", "The density takes Cm's mass number as 247.", "Our list of phases has no other structure of this formula, so none was compared.", "Nearly all the compounds of Cm from which the hull is built are copies of like elements' compounds, so a missing competing phase is likelier than usual.", "Curium has no stable isotope, so this crystal is radioactive.", "Its gap is called direct or indirect in the zone of the magnetic cell, which is twice as large as the crystal's primitive cell and folds its bands.", "The gap of a halide in r²SCAN+rVV10 is typically 25 to 35% too narrow, by our tests.", "With spin–orbit coupling a gap in r²SCAN+rVV10 is usually too narrow, so it needn't be nearer the real one than the gap without.", "r²SCAN+rVV10 can choose the wrong magnetic order, or give one to a crystal that really has none."], "caution": "Some of these results are doubtful; see the notes after them.", "structure": {"cell": {"a": 12.055}, "sites": [["Cs", "8c", 0.25, 0.25, 0.25], ["Ag", "4a", 0, 0, 0], ["Cm", "4b", 0.5, 0.5, 0.5], ["I", "24e", 0.2473, 0, 0]], "relaxed_in": "r²SCAN+rVV10", "before_relaxation": {"source": "a guess, made by putting other elements into another crystal's structure, with its cell estimated from like compounds, by learned potentials and a fit to DFT's volumes", "space_group": "Fm-3m", "cell": {"a": 12.173}, "sites": [["Cs", "8c", 0.25, 0.25, 0.25], ["Ag", "4a", 0, 0, 0], ["Cm", "4b", 0.5, 0.5, 0.5], ["I", "24e", 0.2476, 0, 0]]}}, "values": {"formation_energy_eV_per_atom": -1.396, "energy_above_hull_meV_per_atom": 19, "cohesive_energy_eV_per_atom": 3.15, "band_gap_eV": 2.45, "gap_is_direct": true, "least_direct_gap_eV": 2.45, "density_g_per_cm3": 5.24, "volume_Å3_per_atom": 43.8, "magnetic_order": "antiferromagnetic", "kind_of_order_is_decided_in_this_method": true, "net_moment_μB_per_formula_unit": 0.0, "formation_energy_with_spin_orbit_eV_per_atom": -1.375, "band_gap_with_spin_orbit_eV": 2.08, "dimensions_of_bonding": 3, "is_polar": false, "nearest_neighbours_Å": {"Ag–I": 2.98, "Cm–I": 3.05, "Cs–I": 4.26}, "neighbours": {"Cs": "12 I at 4.26 Å [CsI₁₂ cuboctahedron]", "Ag": "6 I at 2.98 Å [AgI₆ octahedron]", "Cm": "6 I at 3.05 Å [CmI₆ octahedron]", "I": "1 Ag at 2.98 Å, 1 Cm at 3.05 Å and 4 Cs at 4.26 Å"}, "lowest_mixture_of_other_formulas": [{"formula": "Cs3CmI6", "space_group": "P4_2/m", "share_of_atoms": 0.667, "formation_energy_eV_per_atom": -1.736, "structure_is_by_analogy": true}, {"formula": "AgI", "space_group": "P6_3mc", "share_of_atoms": 0.2, "formation_energy_eV_per_atom": -0.269, "structure_is_from": "the Materials Project"}, {"formula": "CmI3", "space_group": "Cmcm", "share_of_atoms": 0.133, "formation_energy_eV_per_atom": -1.534, "structure_is_by_analogy": true}], "energy_above_that_mixture_meV_per_atom": 19}, "notes_on_the_results": {"notes": ["Through its 6 I, Ag shares corners with 6 Cm. Through its 6 I, Cm shares corners with 6 Ag. That count leaves out Cs.", "The formation energy is relative to bcc Cs, fcc Ag, antiferromagnetic distorted double hcp Cm and solid I₂.", "The relaxed crystal is itself among the listed phases, one built by analogy with a form of Cs₂AgNdI₆.", "The spins lie 8.5 Å or more apart and hardly couple, so they would be paramagnetic at all but the lowest temperatures.", "Its band edges weren't searched for again with spin–orbit coupling, so its gap with that may be too wide."]}, "run_times": {"relaxation_and_ground_state": ["r²SCAN+rVV10 single point, 5 runs (spin-polarised): from 33 s (10 atoms, 3×3×3 k-mesh, light settings) to 1.7 min (20 atoms, 16 k-points, light settings) on 4 vCPUs (Intel Xeon), summing to 5.2 min.", "r²SCAN+rVV10 relaxation, 4 runs (spin-polarised): from 62 s (10 atoms, 5×5×5 k-mesh, 2 steps) to 96 s (20 atoms, 54 k-points, 2 steps) on 16 vCPUs (Intel Xeon), summing to 5.2 min.", "r²SCAN+rVV10 single point with band energies, 3 runs (20 atoms, spin-polarised): from 63 s (8 k-points, bands at 9 k-points) to 75 s (54 k-points, bands at 16 k-points) on 16 vCPUs (Intel Xeon), summing to 3.5 min.", "r²SCAN+rVV10+SOC single point with band energies (20 atoms, 8 k-points, bands at 9 k-points): 7.6 min on 16 vCPUs (Intel Xeon).", "Together these used 4.7 vCPU-hours."]}}